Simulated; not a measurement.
{"formula": "InAlSnF6", "space_group": "Cm", "property": "one free layer's structure and bands, and the energy to peel it off the crystal", "method": {"name": "r²SCAN+rVV10", "program": "dft", "known_error": "In our tests its exfoliation energies lay within the wide scatter of measurements for three crystals and 35% under the one measurement for a fourth, the gaps of 11 monolayers were on average a fifth narrower than tunnelling spectra give on a substrate (which itself narrows them), and the ionisation energies of three dichalcogenides were within 0.15 eV of the usual values on a substrate, so that with the narrow gaps their affinities came out 0.4 to 0.6 eV too large, while wide-gap BN's ionisation energy was 1.5 eV too small."}, "notes": ["A layer's two faces differ, and the crystal's layers all point one way, so the free layer's energy includes that of the field across it, which the crystal lacks.", "The layer is polar, so its ionisation energies and affinities are for its lower face and then its upper one, by the heights in its structure.", "The layer's values leave out spin–orbit coupling.", "The layer was relaxed with about 14 Å of vacuum between its images, keeping its symmetry, and wasn't tested for distortions or unstable vibrations. Its cell is converged to about 0.3% by its stress, with any steps made between relaxations in fixed cells.", "The space group and the ground state are the bulk crystal's, as are the sizes of the errors in the later notes, though their warnings about the method hold for the layer too.", "The remaining notes are on the crystal's structure and ground state.", "The gap of a halide in r²SCAN+rVV10 is typically 25 to 35% too narrow, by our tests."], "caution": "Some of these results are doubtful; see the notes after them.", "structure": {"free_layer": {"layer_group_in_its_standard_setting": "p3m1", "cell": {"a": 5.598, "b": 5.598, "gamma": 120.0}, "columns": ["element", "x", "y", "height_Å"], "atoms": [["In", 0.3333, 0.6667, 1.782], ["Al", 0.0, 0.0, -0.808], ["Sn", 0.6667, 0.3333, -0.516], ["F", 0.3145, 0.1573, -1.782], ["F", 0.8427, 0.1573, -1.782], ["F", 0.8427, 0.6855, -1.782], ["F", 0.1535, 0.307, 0.243], ["F", 0.1535, 0.8465, 0.243], ["F", 0.693, 0.8465, 0.243]], "relaxed_in": "r²SCAN+rVV10"}, "bulk_crystal": {"cell": {"a": 9.117, "b": 6.019, "c": 4.92, "beta": 90.42}, "sites": [["In", "2a", 0, 0, 0], ["Al", "2a", 0.3351, 0, 0.4335], ["Sn", "2a", 0.6603, 0, 0.5322], ["F", "2a", 0.2013, 0, 0.6907], ["F", "2a", 0.4958, 0, 0.2008], ["F", "4b", 0.2395, 0.2162, 0.2507], ["F", "4b", 0.4477, 0.2078, 0.6101]], "relaxed_in": "r²SCAN+rVV10", "starting_structure": "a calculated one from the Alexandria database"}}, "values": {"exfoliation_energy_meV_per_Å2": null, "exfoliation_energy_without_relaxing_the_layer_meV_per_Å2": 49.5, "layer_band_gap_eV": null, "layer_spacing_in_the_crystal_Å": 4.92, "shortest_contact_between_layers_Å": 2.82}, "ground_state": {"method": "r²SCAN+rVV10", "program": "dft", "energy_above_hull_meV_per_atom": 93, "magnetic_order": "none"}, "notes_on_the_results": {"notes": ["As the free layer relaxes it breaks or forms bonds (F–Sn goes from 2.34 to 2.90 Å), so it's no longer the crystal's layer. So the relaxed layer's figures are unreliable, and none is given as a value. Its structure is given as its runs left it.", "The layer's gap comes out indirect, with its valence top at a point 0.8 of the way from Γ to K and its conduction bottom at M, but by under 0.1 eV, too little for the method to settle.", "The layer's gap in HSE06 isn't given, since that is set up only for a layer with a gap of its own whose two faces' vacuum levels differ by under 0.5 eV.", "In the DFT code's r²SCAN+rVV10, with no dipole correction, the layer's gap is 4.37 eV with spin–orbit coupling and 4.39 eV without. Without the dipole correction, the field of the layer's images can move both these results, so neither can be set against the 4.39 eV that it has with that correction.", "The gap with spin–orbit coupling isn't given as a value, since its run lacks a dipole correction.", "The shortest contact between the crystal's layers is In–F, which may be partly a chemical bond, unlike those in the van der Waals crystals of our tests.", "The remaining notes are on the crystal's structure and ground state.", "The crystal's relaxation began in space group P1 with 9 atoms in the primitive cell, and ended within 0.03 Å of the higher symmetry of space group Cm."]}, "run_times": {"this_property": ["r²SCAN+rVV10 single point, 6 runs (9 atoms): from 10 s (16 k-points, cell with vacuum) to 29 s (25 k-points, cell with vacuum) on 4 vCPUs (AMD EPYC), summing to 1.8 min.", "r²SCAN+rVV10 relaxation in a fixed cell, 8 runs (9 atoms, 25 k-points, cell with vacuum): from 8 s (5 steps) to 14 s (8 steps) on 16 vCPUs (AMD EPYC), summing to 91 s.", "r²SCAN+rVV10 single point with band energies, 4 runs (9 atoms, 16 k-points, cell with vacuum): from 20 s (bands at 25 k-points) to 30 s (bands at 33 k-points) on 4 vCPUs (AMD EPYC), summing to 94 s.", "r²SCAN+rVV10+SOC single point with band energies (9 atoms, 36 k-points, bands at 12 k-points, cell with vacuum): 15 s on 16 vCPUs (AMD EPYC).", "Together these used 42 vCPU-minutes."]}}